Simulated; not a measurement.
{"formula": "YSc5", "space_group": "R32", "property": "magnetic ground state among collinear orders", "method": {"name": "r²SCAN", "program": "dft", "known_error": "On metals with no moment on V to Ni or in an f shell in our tests, it told rightly whether a magnet has a net moment or is an antiferromagnet in 4 of 7, gave moments to 7 of 18 that have no magnetic order, and made weak magnets' moments several times too large. Its competing phases and elements may have used any of our builds. Put on one zero, their energies agreed within 0.13 meV per atom in nine of ten, but about one magnetic run in fifty ended in another state."}, "notes": ["The moments are spins alone, and a site's is that within a sphere whose radius is about 0.4 of its atom's shortest bond.", "A label such as Sc1 counts that element's sites, in the structure's order.", "r²SCAN can give a metal moments that are too large, or that the real one lacks, and can choose the wrong order."], "caution": "Some of these results are doubtful; see the notes after them.", "values": {"magnetic_order": "ferromagnetic", "kind_of_order_is_decided_in_this_method": true, "net_moment_μB_per_formula_unit": 4.08, "magnetisation_T": 0.3, "site_moments_μB": {"Y": 0.31, "Sc1": 0.47, "Sc2": 0.46}, "spin_polarisation_at_fermi_level_percent": -18, "list_of_orders": [{"order": "parallel spins", "energy_meV_per_magnetic_atom": 0}, {"order": "spins opposed in 1/6 of the Sc1–Sc2 pairs at 3.32 Å (0.2 to 0.5 μB on Sc)", "energy_meV_per_magnetic_atom": 9.5}, {"order": "spins opposed in half of the Sc1–Sc2 pairs at 3.32 Å (0.4 μB on Sc)", "energy_meV_per_magnetic_atom": 11.5}, {"order": "no moments", "energy_meV_per_magnetic_atom": 39}]}, "structure": {"cell": {"a": 5.803, "c": 16.267}, "sites": [["Y", "3a", 0, 0, 0], ["Sc", "6c", 0, 0, 0.3317], ["Sc", "9e", 0.6741, 0, 0.5]], "relaxed_in": "r²SCAN", "starting_structure": "a calculated one from the Alexandria database"}, "ground_state": {"method": "r²SCAN", "program": "dft", "energy_above_hull_meV_per_atom": 28}, "notes_on_the_results": {"notes": ["By their coarse meshes of k-points, the list's energies can be several meV off.", "The polarisation is averaged over about 0.1 eV, and is negative since it favours the minority spin.", "This is the lowest state found from 12 collinear starts. The list's distances and energies, per Y or Sc atom, are from rougher runs with fewer k-points, on the structure relaxed from parallel spins. With the two compared states relaxed and with the full k-points, the best other state of short period (spins opposed in half of the pairs at 3.32 Å) lies 9.1 meV per Y or Sc atom higher. An order that turns over less often, as with two layers up and two down, or unevenly, as with one spin in four, lies closer to parallel spins, at +7.5 meV per Y or Sc atom with the full k-points, but isn't counted as the best other state."]}}